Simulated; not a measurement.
{"formula": "CsAg2AtCl2", "space_group": "P2_1/m", "property": "electric field gradients and quadrupole couplings", "method": {"name": "r²SCAN+rVV10", "program": "dft", "known_error": "In our tests on 74 crystals, 83 quadrupole couplings of various elements lay typically 10% from the measured ones, and within 25% four times in five, though small ones can be far off."}, "notes": ["The gradients are for atoms at rest. Vzz is the tensor's principal value of largest size. A coupling is the size of eQVzz/h, for the isotope's tabulated quadrupole moment Q (Stone, IAEA, INDC(NDS)-0833, 2021). A site's number counts its element's sites in the structure's order.", "Spin–orbit coupling is left out, which can move the gradients at and beside At. In our tests it moved some heavy elements' by next to nothing, and Bi's in Bi₂Se₃ by over half.", "We haven't compared a gradient at At with measurement, so the known error doesn't cover it.", "The remaining notes are on the crystal's structure and ground state.", "Nearly all the compounds of At from which the hull is built are copies of like elements' compounds, so a missing competing phase is likelier than usual.", "Spin–orbit coupling, left out unless a result names it, is strong in At. In our r²SCAN tests it raised four astatides' formation energies by 0.2 eV per At atom, lowered KAtF₄'s by as much, and narrowed the astatides' gaps by up to 0.9 eV.", "r²SCAN+rVV10 puts Cu's and Ag's filled d levels too high, so such a compound's gap is typically 1 to 2 eV too narrow, and can close.", "With spin–orbit coupling a gap in r²SCAN+rVV10 is usually too narrow, so it needn't be nearer the real one than the gap without."], "structure": {"cell": {"a": 7.523, "b": 5.786, "c": 9.255, "beta": 108.86}, "sites": [["Cs", "2e", 0.1711, 0.25, 0.3783], ["Ag", "4f", 0.3939, 0.5016, 0.8442], ["At", "2e", 0.7545, 0.25, 0.9303], ["Cl", "2e", 0.0938, 0.25, 0.7221], ["Cl", "2e", 0.6358, 0.25, 0.398]], "relaxed_in": "r²SCAN+rVV10", "starting_structure": "a guess, made by putting other elements into another crystal's structure, with its cell estimated from like compounds, by learned potentials and a fit to DFT's volumes"}, "values": {"sites": {"Cs": {"Vzz_1e21_V_per_m2": 3.53, "asymmetry": 0.47, "isotope": "133Cs", "quadrupole_coupling_size_MHz": 0.293, "highest_NQR_line_MHz": 0.061}, "Ag": {"Vzz_1e21_V_per_m2": 3.06, "asymmetry": 0.23}, "At": {"Vzz_1e21_V_per_m2": 79.2, "asymmetry": 0.21}, "Cl1": {"Vzz_1e21_V_per_m2": 7.31, "asymmetry": 0.71, "Vzz_axis": "at 34° to its shortest bond (to Ag)", "isotope": "35Cl", "quadrupole_coupling_size_MHz": 14.4, "highest_NQR_line_MHz": 7.8}, "Cl2": {"Vzz_1e21_V_per_m2": 8.04, "asymmetry": 0.71, "Vzz_axis": "at 33° to its shortest bond (to Ag)", "isotope": "35Cl", "quadrupole_coupling_size_MHz": 15.9, "highest_NQR_line_MHz": 8.59}}}, "ground_state": {"method": "r²SCAN+rVV10", "program": "dft", "energy_above_hull_meV_per_atom": 2, "magnetic_order": "none"}, "notes_on_the_results": {"notes": ["By Löwdin's projections, Cl1's p orbital along the axis of Vzz holds 1.80 electrons, and the two across it 1.88 each on average; Cl2's p orbital along the axis of Vzz holds 1.79 electrons, and the two across it 1.87 each on average. These counts move charge from anions to cations, so they compare only between sites with like neighbours, and to about 0.03 electron. In our tests an imbalance of under 0.2 electron followed the gradient poorly."]}, "run_times": {"this_property": ["r²SCAN+rVV10 single point with electric field gradients (12 atoms, 96 k-points): 19 s on 16 vCPUs (Intel Xeon).", "r²SCAN+rVV10 single point (12 atoms, 96 k-points): 28 s on 16 vCPUs (Intel Xeon).", "Together these used 13 vCPU-minutes."]}}